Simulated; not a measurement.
{"formula": "La3Se5", "space_group": "P6_3/mcm", "property": "orbital make-up of the electronic states", "method": {"name": "r²SCAN+rVV10, with Löwdin's projections of the states", "program": "our DFT code", "known_error": "In our tests on 61 crystals, our DFT code and VASP agreed within 0.05 eV on a centre and 1 point on a share nine times in ten, but another choice of orbitals often changes a share by 10 to 60% of itself, and typically moves a centre by 0.1 eV, or by 0.3 for an early metal's d and 0.7 for a metal's p."}, "notes": ["Our DFT code projects the states on free atoms' orbitals, made orthogonal by Löwdin's method, and our own script averages over energy, so counts and shares are approximate.", "A shell's centre is the mean energy of the middle 80% of its filled states, over all its element's atoms, and its marks are the means around their 10% and 90% points. Its count includes its share of the bonds, so a formally empty shell has one too.", "Energies are from the Fermi level, and states are counted down to −12 eV, or −17 for La 5d and Se 4p. A shell may have gaps between its marks, so its centre is a mean and needn't be a level. Weight in a distant band can pull a mark far out, and the centre too.", "Densities of states are of both spins, and are converged to about 5%, except beside narrow peaks and in dips. Those at the Fermi level are averaged over about 0.1 eV, so beside a steep edge they take in its tail.", "The rest of the states lies in shells that aren't named, such as most elements' outer s, or in no orbital, as between the atoms. Most metals' empty p shells aren't projected on, so their neighbours' counts and shares take in part of that weight.", "The d shell of La is wide enough to take in part of the neighbours' states, so its weight in the filled states and at the Fermi level can be too high.", "The f shell of La is empty in the free atom, so its count is mixed in from other states, and its weight in the filled states and at the Fermi level depends much on the projection.", "These states are calculated without spin–orbit coupling, which would split Se 4p."], "values": {"filled_shells": {"La 5d": {"electrons_per_atom": 1.8, "centre_eV": null, "lower_mark_eV": null, "upper_mark_eV": -1.8}, "La 4f": {"electrons_per_atom": 0.2, "centre_eV": -2.16, "lower_mark_eV": -3.6, "upper_mark_eV": -1.3}, "Se 4p": {"electrons_per_atom": 4.5, "centre_eV": -2.85, "lower_mark_eV": -4.5, "upper_mark_eV": -1.5}}, "states_at_the_fermi_level_per_eV_per_atom": 0.058, "mean_states_per_eV_per_atom_in_ranges_from_the_fermi_level": {"−1.5 to 0 eV": 0.24, "−0.3 to 0 eV": 0.059, "0 to 0.3 eV": 0.059, "0 to 1.5 eV": 0.25}, "shares_at_the_fermi_level_percent": {"Se 4p": 81, "La 5d": 8, "La 4f": 6, "the rest": 5}, "states_at_the_fermi_level_per_eV_per_atom_of_its_element": {"La 5d": 0.012, "La 4f": 0.01, "Se 4p": 0.075}}, "structure": {"cell": {"a": 9.07, "c": 5.99}, "sites": [["La", "6g", 0.3648, 0, 0.25], ["Se", "4d", "1/3", "2/3", 0], ["Se", "6g", 0.722, 0, 0.25]], "relaxed_in": "r²SCAN+rVV10", "starting_structure": "a calculated one from the Alexandria database"}, "ground_state": {"method": "r²SCAN+rVV10", "program": "our DFT code", "energy_above_hull_meV_per_atom": 44, "magnetic_order": "none"}, "notes_on_the_results": {"notes": ["Part of La 5d lies far down, among the s bands, which pull its lower mark down to −11.6 eV, and can pull its centre too, which comes out at −3.93 eV, so neither is given as a value.", "Within 1.5 eV of the Fermi level the density of states, per eV and atom and averaged over about 0.1 eV, is highest (1.10) at −1.45 eV. Within 1.5 eV of the Fermi level it is lowest (0.058) at −0.60 eV."]}, "run_times": {"this_property": ["Our DFT code, r²SCAN+rVV10 single point with density of states (16 atoms, 150 k-points, 891-point k-mesh for the density of states): 33 s on 16 vCPUs (AMD EPYC)."]}}